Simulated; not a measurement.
{"formula": "Cs2Rb2BeAs2", "space_group": "R-3m", "property": "refractive index and optical absorption", "method": {"name": "r²SCAN+rVV10 by independent particles, moved to HSE06's gap, without excitons, local fields, phonons or spin–orbit coupling", "program": "dft", "known_error": "In our tests on 54 crystals with direct gaps over 1.2 eV, it missed the refractive index measured below the gap by 3% on average, while Abbe numbers were about a quarter too high, and absorption near the edge was often only half the measured."}, "notes": ["The onsets share the error of HSE06's gap. In our tests on 150 semiconductors to which it gave 1 to 4 eV, HSE06 missed the measured gap by 0.3 eV on average, and was up to about 1 eV too narrow in ionic ones."], "caution": "Some of these results are doubtful; see the notes after them.", "values": {"refractive_index_at_long_wavelengths": 2.22, "electronic_permittivity": 4.94, "refractive_index_at_589_nm": 2.65, "refractive_index_at_589_nm_by_polarisation": {"across c": 2.47, "along c": 2.99}, "birefringence_at_long_wavelengths": 0.272, "birefringence_at_589_nm": 0.521, "abbe_number": null, "onset_of_direct_absorption_at_1_per_μm_eV": 2.17, "onset_above_band_gap_eV": 0.74, "onset_of_direct_absorption_at_10_per_μm_eV": 2.45, "direct_absorption_at_589_nm_per_μm": 0.46, "efficiency_of_an_ideal_solar_cell_0.5_μm_thick_by_direct_absorption_percent": 12.9}, "structure": {"cell": {"a": 5.933, "c": 27.562}, "sites": [["Cs", "6c", 0, 0, 0.2074], ["Rb", "6c", 0, 0, 0.3688], ["Be", "3a", 0, 0, 0], ["As", "6c", 0, 0, 0.075]], "relaxed_in": "r²SCAN+rVV10", "starting_structure": "a calculated one from the Open Quantum Materials Database"}, "ground_state": {"method": "r²SCAN+rVV10", "program": "dft", "energy_above_hull_meV_per_atom": 2, "magnetic_order": "none"}, "notes_on_the_results": {"notes": ["Every transition is moved up by 0.36 eV, which makes the least direct gap 1.63 eV, as in HSE06. The band gap in HSE06 is 1.42 eV, and without phonons nothing is absorbed between the two.", "The transition across r²SCAN+rVV10's least direct gap, at Γ, is forbidden or nearly so: its Kane energy 2|p|²/m is under 0.01 eV. The first transition at that point whose mean Kane energy is 1 eV or more lies 0.86 eV higher.", "Direct absorption that is under 1 per μm, but can still matter in a thick piece, begins at the least direct gap of 1.63 eV.", "The polarisations' onsets lie close together: their spread, from where one reaches 1 per μm to where all do, is 0.01 eV.", "Up to 9 eV, the mean ε₂, smoothed by 0.1 eV, has 5 peaks, of which the lowest in energy and the most prominent are 4.7 at 2.6 eV, 8.2 at 3.5 eV, 6.7 at 4.2 eV and 5.8 at 5.5 eV.", "Light of 589 nm lies above the direct gap, so the index there is the real part of a complex one, which we haven't tested and which can change fast with the wavelength. The mean index rises by 0.5524 from 656 to 486 nm, for an Abbe number of 3.0, which doesn't count, since the crystal absorbs at or near those wavelengths.", "Sunlight (AM1.5G) offers 32.0 mA/cm² above the band gap of 1.42 eV, of which a film 500 nm thick on a mirror, with no reflection at its front, absorbs 12.8 by direct transitions. With only the radiative loss of a perfect absorber with that gap, a film's efficiency would be 12.9%.", "The remaining notes are on the crystal's structure and ground state.", "At its size, the gap in r²SCAN+rVV10 is typically 20 to 40% too narrow, by our tests, and can be under half the real one."]}, "run_times": {"this_property": ["HSE06 single point with band energies (7 atoms, 64 k-points, bands at 2 k-points): 25 s on 16 vCPUs (Intel Xeon).", "r²SCAN+rVV10 single point with independent-particle optics (7 atoms, 64 k-points, 82 bands, k·p interpolation between the k-points): 13 s on 4 vCPUs (AMD EPYC).", "r²SCAN+rVV10 single point with independent-particle optics (7 atoms, 64 k-points, 1 k-point for the optics, 13 empty bands): 11 s on 4 vCPUs (AMD EPYC).", "Together these used 8.3 vCPU-minutes."]}}